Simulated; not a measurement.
{"formula": "RaGeF6", "space_group": "R-3", "property": "electric field gradients and quadrupole couplings", "method": {"name": "r²SCAN", "program": "dft", "known_error": "In our tests on 74 crystals, 83 quadrupole couplings of various elements lay typically 10% from the measured ones, and within 25% four times in five, though small ones can be far off."}, "notes": ["The gradients are for atoms at rest. Vzz is the tensor's principal value of largest size. A coupling is the size of eQVzz/h, for the isotope's tabulated quadrupole moment Q (Stone, IAEA, INDC(NDS)-0833, 2021).", "We haven't compared a gradient at Ra with measurement, so the known error doesn't cover it.", "The values leave out spin–orbit coupling.", "The remaining notes are on the crystal's structure and ground state.", "Nearly all the compounds of Ra from which the hull is built are copies of like elements' compounds, so a missing competing phase is likelier than usual.", "The gap of a halide in r²SCAN is typically 25 to 35% too narrow, by our tests."], "structure": {"cell": {"a": 7.406, "c": 7.28}, "sites": [["Ra", "3a", 0, 0, 0], ["Ge", "3b", 0, 0, 0.5], ["F", "18f", 0.0749, 0.2223, 0.6473]], "relaxed_in": "r²SCAN", "starting_structure": "a guess, made by putting other elements into another crystal's structure, with its cell estimated from like compounds, by learned potentials and a fit to DFT's volumes"}, "values": {"sites": {"Ra": {"Vzz_1e21_V_per_m2": 5.45, "asymmetry": 0.0}, "Ge": {"Vzz_1e21_V_per_m2": -1.01, "asymmetry": 0.0, "Vzz_axis": "along c", "isotope": "73Ge", "quadrupole_coupling_size_MHz": 4.8, "highest_NQR_line_MHz": 0.801}, "F": {"Vzz_1e21_V_per_m2": 13.4, "asymmetry": 0.22}}}, "ground_state": {"method": "r²SCAN", "program": "dft", "energy_above_hull_meV_per_atom": 0, "magnetic_order": "none"}, "notes_on_the_results": {"notes": ["By Löwdin's projections, Ge's p orbital along the axis of Vzz holds 0.48 electrons, and the two across it 0.46 each on average. These counts move charge from anions to cations, so they compare only between sites with like neighbours, and to about 0.03 electron. In our tests an imbalance of under 0.2 electron followed the gradient poorly."]}, "run_times": {"this_property": ["r²SCAN single point with electric field gradients (8 atoms, 320 k-points): 16 s on 4 vCPUs (Intel Xeon).", "r²SCAN single point (8 atoms, 320 k-points): 18 s on 4 vCPUs (Intel Xeon).", "Together these used 2.3 vCPU-minutes."]}}